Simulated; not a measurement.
{"material": "amorphous Sb₄₀Se₃₇Te₂₃", "family": "infrared chalcogenide glasses", "design": {"base": "Sb", "second": "Te", "second_percent": 23, "third": "Se", "third_percent": 37, "fourth": null, "fourth_percent": 0}, "nominal_atomic_percent": {"Sb": 40.0, "Se": 37.0, "Te": 23.0}, "method": "One cell of this glass, which learned potentials quenched from the melt and DFT then relaxed. One cell's values scatter about the glass's. The melts were cooled under a load, which was chosen to bring six trial glasses near their measured densities. So fast a quench leaves more disorder than a real glass has, and the composition may really crystallise or unmix. VASP then calculated the cells in r²SCAN+rVV10 at one k-point, without spin. A cell counts as relaxed if no force is over 0.15 eV/Å. A learned potential proposes how the ions follow a strain or a field, and directions in which it slides are pinned. That can leave one cell's modulus a fifth too high. The moduli are Voigt's averages, an upper bound. Neighbours are counted within 0.4 Å of the sum of their covalent radii but not across four-membered rings, and their means are over the atoms. The mean bond length averages each kind of bond's median. The formation energy is from the elements' crystals and molecules, whose runs had their own cutoff and k-meshes, with no correction. The electrons' responses are plain r²SCAN's. The spectrum is of independent electrons on a finer mesh, with the empty bands raised by HSE06's shift. Tauc's line is fitted where α is 100,000 to 400,000 per cm. The index is at 1550 nm, from that spectrum alone. The index leaves out the defects' absorption, below the Tauc gap or under 0.25 eV in r²SCAN. A nearly gapless cell's index can be a fifth from the others'.", "check_against_measurements": {"summary": "Against measurements on chalcogenide films and glasses, this method's mean error, and its root-mean-square error in a change, were: density 3% low and 4% (32 cases, and 1 with no value); Young's modulus 14% low and 20% (32 cases); index 7% high and 11% (18 cases); dielectric constant κ 4% high and 24% (8 cases, and 2 with no value); Tauc gap 22% low and 29% (27 cases). Over amorphous materials of all sorts, they were 1% high and 2% for 50 bond lengths, and 1% high and 13% for 53 coordination numbers. Between like materials the Tauc gap did no better than predicting no change. There were too few cases to judge dielectric constant κ. No formation energy or thermal conductivity was compared.", "properties": {"density": {"bar": "met", "least_change_taken_as_resolved": "10%"}, "Young's modulus": {"bar": "missed, with an error in a change of 20%, against a bar of 13% and 44% for predicting no change", "least_change_taken_as_resolved": "22%"}, "refractive index": {"bar": "missed, with an error in a change of 11%, against a bar of 3.5% and 22% for predicting no change", "least_change_taken_as_resolved": "13%"}, "mean bond length": {"bar": "missed, with an error in a change of 2.7% among films, against a bar of 2% and 22% for predicting no change", "least_change_taken_as_resolved": "4%"}, "mean coordination number": {"bar": "missed, with an error in a change of 13% (15% among films), against a bar of 10% and 69% for predicting no change", "least_change_taken_as_resolved": "17%"}}, "failed": {"Tauc gap, between like materials": "an error in a change of 29%, against a bar of 9% and 24% for predicting no change"}}, "atoms_in_the_cell": {"Sb": 40, "Se": 37, "Te": 23}, "density_g_per_cm3": 5.539, "youngs_modulus_gpa": 23.442, "mean_coordination": 2.7, "mean_bond_length_angstrom": 2.764, "formation_energy_ev_per_atom": -0.113, "bulk_modulus_gpa": 18.546, "shear_modulus_gpa": 9.091, "failures": [], "structure_from_the_learned_potential": {"cubic_cell_side_angstrom": 14.69, "positions_angstrom": {"Sb": [[5.677, 13.441, 0.323], [6.153, 9.772, 14.683], [14.412, 1.541, 12.448], [0.907, 0.369, 7.928], [11.916, 7.411, 1.924], [1.727, 8.047, 9.05], [14.002, 9.77, 9.372], [6.795, 4.845, 10.174], [8.393, 6.315, 13.791], [12.336, 13.242, 7.819], [11.1, 13.399, 14.177], [1.353, 6.181, 3.316], [10.377, 9.957, 6.796], [8.042, 2.154, 12.899], [5.12, 7.8, 3.031], [8.505, 12.915, 8.844], [5.617, 2.493, 5.181], [14.158, 10.379, 5.494], [13.016, 8.713, 13.315], [13.119, 4.762, 5.091], [0.489, 1.094, 3.521], [4.311, 12.115, 9.944], [10.448, 13.956, 3.325], [4.603, 12.803, 5.51], [3.628, 5.702, 11.699], [9.309, 1.82, 4.822], [0.583, 11.871, 13.813], [12.23, 2.272, 1.361], [6.671, 9.67, 8.074], [8.777, 6.593, 4.263], [13.822, 4.28, 8.76], [9.234, 10.778, 1.778], [4.964, 6.393, 6.903], [9.847, 8.534, 11.152], [11.154, 1.556, 10.467], [10.286, 3.213, 7.276], [1.18, 7.311, 0.606], [4.675, 3.332, 0.555], [3.207, 1.34, 2.168], [2.675, 10.631, 2.527]], "Se": [[9.879, 0.607, 1.094], [3.019, 13.961, 0.649], [5.144, 7.489, 9.244], [3.046, 9.304, 10.949], [11.083, 5.594, 6.523], [6.422, 8.08, 5.598], [8.006, 2.52, 10.335], [12.47, 1.438, 3.844], [11.644, 11.914, 1.816], [4.156, 8.124, 0.493], [7.515, 7.324, 2.037], [12.088, 12.181, 5.453], [4.408, 3.783, 10.144], [0.611, 11.453, 7.497], [13.175, 14.583, 10.879], [0.334, 5.491, 6.814], [1.166, 6.109, 10.732], [12.95, 8.684, 7.153], [10.162, 8.873, 4.274], [8.19, 12.621, 3.293], [1.604, 13.116, 9.867], [1.418, 2.139, 5.659], [10.238, 14.689, 7.384], [7.353, 0.808, 6.202], [12.798, 2.396, 7.2], [7.021, 11.065, 10.341], [4.087, 11.024, 7.555], [10.534, 8.741, 14.063], [4.659, 11.55, 13.503], [12.98, 11.506, 12.657], [5.246, 0.421, 3.425], [9.659, 5.95, 11.509], [0.991, 9.96, 12.013], [7.99, 11.609, 6.595], [13.496, 7.179, 4.055], [6.518, 4.559, 13.128], [10.846, 11.566, 9.296]], "Te": [[13.422, 5.94, 14.644], [5.419, 14.643, 9.259], [3.698, 0.533, 7.161], [0.264, 3.462, 1.975], [2.354, 8.662, 4.582], [7.53, 3.545, 3.386], [9.434, 14.406, 11.758], [6.883, 8.253, 12.375], [1.996, 12.683, 4.414], [13.843, 0.084, 0.279], [9.064, 7.885, 8.342], [14.372, 9.615, 1.4], [1.253, 2.591, 9.631], [12.543, 7.53, 10.659], [2.395, 4.124, 13.774], [7.035, 4.48, 7.263], [4.138, 4.928, 3.047], [5.455, 10.924, 3.12], [5.487, 0.918, 13.101], [10.513, 5.001, 2.439], [2.049, 14.006, 12.253], [11.961, 3.21, 12.612], [8.478, 12.023, 13.973]]}}, "structure_relaxed_by_dft": {"cubic_cell_side_angstrom": 14.76, "positions_angstrom": {"Sb": [[5.685, 13.524, 0.259], [6.192, 9.827, 14.74], [14.475, 1.547, 12.604], [0.854, 0.579, 7.64], [12.064, 7.524, 2.009], [1.686, 8.037, 9.12], [14.061, 9.833, 9.351], [6.856, 4.906, 10.273], [8.413, 6.33, 13.913], [12.399, 13.172, 7.992], [11.084, 13.455, 14.218], [1.379, 6.245, 3.245], [10.345, 10.017, 6.847], [8.049, 2.159, 12.968], [5.241, 7.9, 3.177], [8.462, 12.959, 8.931], [5.707, 2.536, 5.164], [14.057, 10.309, 5.483], [12.981, 8.852, 13.442], [13.437, 4.596, 5.341], [0.282, 1.151, 3.524], [4.136, 12.209, 9.95], [10.541, 13.942, 3.305], [4.687, 12.868, 5.526], [3.642, 5.718, 11.801], [9.375, 1.654, 5.0], [0.608, 11.962, 13.745], [12.22, 2.34, 1.291], [6.693, 9.786, 8.165], [8.905, 6.581, 4.192], [14.056, 4.377, 9.055], [9.214, 10.785, 1.765], [5.105, 6.496, 6.914], [9.821, 8.536, 11.174], [11.249, 1.602, 10.511], [10.32, 3.327, 7.295], [1.277, 7.357, 0.492], [4.62, 3.327, 0.627], [3.172, 1.251, 2.17], [2.728, 10.658, 2.577]], "Se": [[9.919, 0.572, 1.092], [3.028, 14.025, 0.549], [5.152, 7.588, 9.241], [3.021, 9.32, 11.011], [11.169, 5.563, 6.28], [6.676, 8.163, 5.666], [8.04, 2.546, 10.391], [12.416, 1.728, 3.855], [11.629, 11.86, 1.805], [4.202, 8.214, 0.643], [7.524, 7.301, 2.051], [12.109, 12.204, 5.578], [4.421, 3.879, 10.182], [0.73, 11.239, 7.366], [13.278, 14.732, 10.926], [0.344, 5.725, 7.104], [1.155, 6.122, 10.893], [12.852, 8.7, 7.224], [10.315, 8.848, 4.208], [8.278, 12.688, 3.326], [1.551, 13.14, 9.742], [1.304, 2.349, 5.588], [10.437, 0.026, 7.661], [7.346, 0.816, 6.358], [12.897, 2.561, 7.381], [7.027, 11.182, 10.437], [4.148, 11.102, 7.545], [10.517, 8.797, 14.206], [4.665, 11.568, 13.557], [13.011, 11.568, 12.706], [5.296, 0.446, 3.385], [9.702, 5.953, 11.648], [0.947, 9.966, 12.041], [8.011, 11.726, 6.63], [13.679, 7.088, 4.095], [6.541, 4.55, 13.213], [10.73, 11.506, 9.339]], "Te": [[13.551, 6.02, 14.739], [5.227, 0.039, 9.362], [3.734, 0.488, 7.107], [0.248, 3.449, 1.82], [2.371, 8.625, 4.595], [7.749, 3.442, 3.414], [9.519, 14.505, 11.808], [6.852, 8.229, 12.471], [2.066, 12.762, 4.419], [13.813, 0.056, 0.319], [9.088, 7.899, 8.423], [14.629, 9.654, 1.402], [1.372, 2.524, 9.599], [12.556, 7.64, 10.804], [2.384, 4.158, 13.868], [7.101, 4.496, 7.343], [4.168, 4.849, 3.052], [5.547, 10.889, 3.179], [5.535, 0.838, 13.056], [10.54, 5.146, 2.144], [2.025, 14.021, 12.124], [12.124, 3.296, 12.66], [8.502, 12.058, 14.006]]}}, "run_times": ["melt and quench on a learned NEP in LAMMPS, and an anneal on PET-MAD-S 1.6, 6 runs (100 atoms): 1,340 to 1,721 s each on 4 vCPUs (AMD EPYC).", "r²SCAN+rVV10 relaxation in VASP, 6 runs (100 atoms): 573 to 3,196 s each on 16 vCPUs (AMD EPYC, Intel Xeon).", "r²SCAN response to a field in VASP, with no result: 114 s on 16 vCPUs (AMD EPYC).", "r²SCAN+rVV10 elastic constants in VASP, 6 runs (100 atoms): 952 to 1,583 s each on 16 vCPUs (AMD EPYC).", "HSE06 levels in VASP, 4 runs (100 atoms): 215 to 309 s each on 16 vCPUs (AMD EPYC).", "r²SCAN optical spectrum in VASP, 4 runs (100 atoms): 491 to 962 s each on 16 vCPUs (AMD EPYC, Intel Xeon).", "r²SCAN response to a field in VASP, 3 runs (100 atoms): 1,972 to 3,563 s each on 16 vCPUs (AMD EPYC).", "r²SCAN+rVV10 force constants in VASP, 3 runs (100 atoms): 618 to 953 s each on 16 vCPUs (AMD EPYC, Intel Xeon)."]}